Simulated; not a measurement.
{"formula": "SbTeSe", "space_group": "C2/m", "property": "one free layer's structure and bands, and the energy to peel it off the crystal", "method": {"name": "r²SCAN+rVV10, with HSE06 for the gap that is marked so", "program": "dft", "known_error": "In our tests its exfoliation energies lay within the wide scatter of measurements for three crystals and 35% under the one measurement for a fourth, the gaps of 11 monolayers were on average a fifth narrower than tunnelling spectra give on a substrate (which itself narrows them), and the ionisation energies of three dichalcogenides were within 0.15 eV of the usual values on a substrate, so that with the narrow gaps their affinities came out 0.4 to 0.6 eV too large, while wide-gap BN's ionisation energy was 1.5 eV too small. Those tests were all without HSE06."}, "notes": ["Here k is in the reciprocal vectors of the layer's cell.", "The layer's other figures leave out spin–orbit coupling.", "The layer was relaxed with about 14 Å of vacuum between its images, keeping its symmetry, and wasn't tested for distortions or unstable vibrations. Its cell is converged to about 0.3% by its stress, with any steps made between relaxations in fixed cells.", "The space group and the ground state are the bulk crystal's, as are the sizes of the errors in the later notes, though their warnings about the method hold for the layer too."], "caution": "Some of these results are doubtful; see the notes after them.", "structure": {"free_layer": {"layer_group_in_its_standard_setting": "c2/m11", "cell": {"a": 4.208, "b": 7.888, "gamma": 105.47}, "columns": ["element", "x", "y", "height_Å"], "atoms": [["Sb", 0.8211, 0.6423, -1.282], ["Sb", 0.1789, 0.3577, 1.282], ["Te", 0.468, 0.936, -1.272], ["Te", 0.532, 0.064, 1.272], ["Se", 0.1853, 0.3706, -1.247], ["Se", 0.8147, 0.6294, 1.247]], "relaxed_in": "r²SCAN+rVV10"}, "bulk_crystal": {"cell": {"a": 14.282, "b": 4.186, "c": 6.737, "beta": 114.72}, "sites": [["Sb", "4i", 0.2295, 0, 0.2387], ["Te", "4i", 0.4181, 0, 0.0624], ["Se", "4i", 0.1349, 0, 0.4889]], "relaxed_in": "r²SCAN+rVV10", "starting_structure": "a calculated one from the Alexandria database"}}, "values": {"exfoliation_energy_meV_per_Å2": 25.4, "exfoliation_energy_meV_per_atom": 133, "exfoliation_energy_from_a_better_stacking_meV_per_Å2": 29.8, "layer_band_gap_eV": 1.07, "layer_gap_is_direct": false, "layer_least_direct_gap_eV": 1.28, "layer_valence_top_at": "a point near k = (0.12, 0.43)", "layer_conduction_bottom_at": "Γ", "layer_band_gap_hse06_eV": 1.46, "layer_band_gap_with_spin_orbit_eV": 0.99, "layer_ionisation_energy_eV": 4.62, "layer_electron_affinity_eV": 3.55, "layer_magnetic_order": "none", "layer_thickness_between_outermost_nuclei_Å": 2.56, "layer_strain_when_freed_percent": {"least": 0.5, "greatest": 1.5}, "layer_spacing_in_the_crystal_Å": 5.83, "shortest_contact_between_layers_Å": 3.37}, "ground_state": {"method": "r²SCAN+rVV10", "program": "dft", "energy_above_hull_meV_per_atom": 48, "magnetic_order": "none"}, "notes_on_the_results": {"notes": ["By an estimate from runs of rigid layers, the crystal would gain 4.4 meV/Å² by sliding its layers to another stacking.", "Where the edges lie is less sure than the gap, since other valleys may come close.", "In HSE06, by the DFT code, at the same positions and without spin–orbit coupling, the layer's gap is 1.46 eV, indirect by 0.23 eV. The crystal's gap in HSE06 is 0.30 eV.", "In the DFT code's r²SCAN+rVV10, the layer's gap is 0.99 eV with spin–orbit coupling and 1.07 eV without.", "The shortest contact between the crystal's layers is Sb–Te, which may be partly a chemical bond, unlike those in the van der Waals crystals of our tests.", "The remaining notes are on the crystal's structure and ground state.", "The ground state's bands, in r²SCAN+rVV10, touch or overlap only slightly, and that functional can close a real gap."]}, "run_times": {"this_property": ["r²SCAN+rVV10 single point, 8 runs (6 atoms, 1,092 k-points): 19 to 23 s each on 16 vCPUs (AMD EPYC), summing to 2.8 min.", "r²SCAN+rVV10 single point, 3 runs (6 atoms, cell with vacuum): from 10 s (15 k-points) to 25 s (91 k-points) on 4 vCPUs, summing to 46 s.", "r²SCAN+rVV10 relaxation in a fixed cell, 4 runs (6 atoms, 91 k-points, cell with vacuum): from 15 s (7 steps) to 19 s (5 steps) on 16 vCPUs (AMD EPYC), summing to 68 s.", "r²SCAN+rVV10 single point with band energies, 4 runs (6 atoms, 18 k-points, cell with vacuum): from 8 s (bands at 47 k-points) to 10 s (bands at 64 k-points) on 16 vCPUs (AMD EPYC), summing to 36 s.", "r²SCAN+rVV10 single point with band energies, 2 runs (6 atoms, 18 k-points, bands at 15 k-points, cell with vacuum): 12 to 13 s each on 4 vCPUs (Intel Xeon).", "HSE06 single point with band energies (6 atoms, 40 k-points, bands at 4 k-points, cell with vacuum): 23 s on 32 vCPUs (AMD EPYC).", "HSE06 single point with band energies, 3 runs (6 atoms, 108 k-points): from 22 s (bands at 10 k-points) to 48 s (bands at 11 k-points) on 16 vCPUs, summing to 1.7 min.", "r²SCAN+rVV10+SOC single point with band energies (6 atoms, 15 k-points, bands at 14 k-points, cell with vacuum): 10 s on 16 vCPUs (AMD EPYC).", "Together these used 2.0 vCPU-hours."]}}